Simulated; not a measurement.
{"material": "amorphous Zn₇₄Sn₁₄W₇In₅ oxide", "family": "amorphous oxide semiconductors", "design": {"base": "Zn", "second": "In", "second_percent": 5, "third": "Sn", "third_percent": 14, "fourth": "W", "fourth_percent": 7}, "nominal_atomic_percent": {"In": 2.17, "O": 56.62, "Sn": 6.07, "W": 3.04, "Zn": 32.1}, "method": "One cell of this glass, which learned potentials quenched from the melt and DFT then relaxed. One cell's values scatter about the glass's. Springs kept the hot anions from pairing. So fast a quench leaves more disorder than a real glass has, and the composition may really crystallise or unmix. VASP then calculated the cells in r²SCAN+rVV10 at one k-point, without spin. A cell counts as relaxed if no force is over 0.15 eV/Å. A learned potential proposes how the ions follow a strain or a field, and directions in which it slides are pinned. That can leave one cell's modulus a fifth too high. The moduli are Voigt's averages, an upper bound. Neighbours are counted within 1.32 times the cation's usual distance to its three nearest anions, and their means are over the cations. The mean bond length averages each kind of bond's median. The formation energy is from the elements' crystals and molecules, whose runs had their own cutoff and k-meshes, with no correction. The electrons' responses are plain r²SCAN's. The spectrum is of independent electrons on a finer mesh, with the empty bands raised by HSE06's shift. Tauc's line is fitted where α is 30,000 to 200,000 per cm, and no gap is given where it ends well below the cells' lowest transitions. The index is at 633 nm, from ε∞ in a finite field, with that spectrum's dispersion.", "check_against_measurements": {"summary": "Against measurements on dense films and bulk glasses of oxides and oxynitrides, this method's mean error, and its root-mean-square error in a change, were: density 1% low and 5% (45 cases); Young's modulus 18% low and 21% (29 cases); index 1% high and 3% (34 cases); dielectric constant κ 3% low and 37% (76 cases); Tauc gap 13% low and 23% (31 cases, and 1 with no value). Over amorphous materials of all sorts, they were 1% high and 2% for 50 bond lengths, and 1% high and 13% for 53 coordination numbers. No formation energy or thermal conductivity was compared.", "properties": {"density": {"bar": "met", "least_change_taken_as_resolved": "12%"}, "Young's modulus": {"bar": "missed, with an error in a change of 21% (23% among films), against a bar of 11% and 64% for predicting no change", "least_change_taken_as_resolved": "26%"}, "refractive index": {"bar": "missed, with an error in a change of 4.1% among films, against a bar of 3.5% and 19% for predicting no change", "least_change_taken_as_resolved": "7%"}, "dielectric constant κ": {"bar": "missed, with an error in a change of 37% (45% among films), against a bar of 15% and 90% for predicting no change", "least_change_taken_as_resolved": "57%"}, "mean bond length": {"bar": "missed, with an error in a change of 2.7% among films, against a bar of 2% and 22% for predicting no change", "least_change_taken_as_resolved": "4%"}, "mean coordination number": {"bar": "missed, with an error in a change of 13% (15% among films), against a bar of 10% and 69% for predicting no change", "least_change_taken_as_resolved": "17%"}}}, "atoms_in_the_cell": {"In": 2, "O": 55, "Sn": 6, "W": 3, "Zn": 31}, "density_g_per_cm3": 6.235, "youngs_modulus_gpa": 105.897, "mean_coordination": 4.833, "mean_bond_length_angstrom": 2.012, "formation_energy_ev_per_atom": -1.699, "bulk_modulus_gpa": 114.535, "shear_modulus_gpa": 39.341, "failures": [], "structure_from_the_learned_potential": {"cubic_cell_side_angstrom": 10.579, "positions_angstrom": {"In": [[6.326, 5.838, 5.011], [5.95, 1.703, 4.883]], "O": [[4.395, 8.023, 7.869], [10.029, 7.753, 3.274], [3.32, 9.56, 10.315], [1.714, 10.223, 2.548], [8.119, 1.996, 4.735], [7.043, 9.249, 7.77], [10.531, 4.931, 7.952], [9.875, 7.498, 6.227], [8.971, 5.189, 3.63], [2.335, 6.1, 8.551], [9.07, 6.225, 1.011], [2.849, 8.949, 5.319], [5.74, 3.798, 4.26], [3.525, 2.291, 8.888], [1.387, 5.952, 5.554], [0.782, 5.312, 2.156], [0.716, 0.579, 10.136], [7.542, 4.601, 6.344], [7.753, 3.501, 1.593], [9.621, 3.484, 10.381], [8.482, 1.494, 8.723], [7.13, 7.652, 5.59], [8.432, 1.087, 0.7], [9.556, 0.144, 2.744], [4.292, 6.004, 5.413], [4.787, 4.532, 1.003], [7.351, 4.054, 9.174], [3.863, 7.108, 0.534], [5.14, 2.306, 6.816], [7.31, 8.629, 2.555], [1.262, 2.022, 7.418], [8.197, 7.027, 8.148], [3.609, 1.409, 0.982], [2.945, 3.854, 6.59], [5.533, 10.292, 5.23], [5.366, 5.416, 8.184], [2.922, 4.042, 3.162], [9.661, 9.813, 7.683], [6.31, 1.2, 2.806], [0.02, 3.219, 5.081], [6.21, 6.281, 2.768], [6.351, 9.723, 0.247], [10.446, 2.637, 2.357], [3.129, 0.115, 7.44], [3.235, 1.614, 5.195], [2.673, 7.13, 2.799], [1.332, 8.52, 8.231], [4.605, 9.335, 2.233], [6.507, 6.962, 10.356], [9.016, 9.012, 10.349], [0.651, 0.022, 5.247], [1.289, 8.002, 0.362], [8.532, 9.76, 5.266], [6.174, 2.087, 10.465], [2.265, 4.212, 0.173]], "Sn": [[2.741, 8.816, 1.602], [5.36, 0.571, 1.212], [9.607, 4.361, 1.694], [5.772, 7.877, 1.38], [2.886, 5.402, 1.67], [2.988, 7.862, 9.283]], "W": [[8.543, 8.693, 6.736], [3.169, 1.927, 7.077], [8.0, 2.502, 10.203]], "Zn": [[8.452, 7.175, 10.059], [6.119, 4.248, 2.394], [0.195, 7.124, 1.626], [0.232, 9.254, 9.712], [10.327, 9.464, 3.971], [3.709, 5.631, 7.259], [6.766, 9.219, 4.326], [1.166, 3.481, 3.523], [0.365, 0.903, 1.523], [9.887, 1.328, 5.132], [3.842, 4.109, 4.809], [8.489, 9.743, 1.479], [10.423, 1.14, 8.428], [5.805, 5.154, 10.052], [2.809, 7.114, 4.757], [4.459, 9.385, 6.489], [8.691, 3.828, 4.996], [8.261, 1.697, 2.743], [0.781, 6.744, 7.324], [1.118, 4.606, 9.387], [1.506, 9.603, 6.663], [2.655, 0.749, 9.916], [2.51, 0.056, 4.292], [8.208, 6.867, 2.805], [6.15, 3.741, 7.538], [10.426, 6.328, 4.521], [7.648, 10.122, 9.367], [3.906, 3.083, 0.041], [0.985, 4.069, 6.482], [8.607, 5.148, 7.901], [6.18, 7.349, 8.246]]}}, "structure_relaxed_by_dft": {"cubic_cell_side_angstrom": 10.543, "positions_angstrom": {"In": [[6.305, 5.826, 4.999], [5.846, 1.693, 4.854]], "O": [[4.376, 7.994, 7.837], [10.013, 7.729, 3.261], [3.302, 9.559, 10.287], [1.68, 10.162, 2.57], [8.015, 1.981, 4.732], [7.025, 9.235, 7.724], [10.487, 4.903, 7.935], [9.888, 7.498, 6.199], [8.942, 5.173, 3.624], [2.322, 6.071, 8.558], [9.019, 6.211, 1.012], [2.812, 8.898, 5.265], [5.71, 3.79, 4.263], [3.569, 2.209, 8.896], [1.382, 5.885, 5.536], [0.787, 5.308, 2.101], [0.675, 0.591, 10.113], [7.514, 4.603, 6.32], [7.723, 3.489, 1.586], [9.597, 3.465, 10.355], [8.437, 1.515, 8.675], [7.164, 7.631, 5.536], [8.362, 1.068, 0.683], [9.52, 0.167, 2.755], [4.283, 5.991, 5.407], [4.771, 4.544, 1.022], [7.329, 4.068, 9.169], [3.857, 7.093, 0.511], [5.158, 2.272, 6.847], [7.295, 8.61, 2.523], [1.291, 2.036, 7.436], [8.194, 7.028, 8.101], [3.574, 1.42, 1.053], [2.944, 3.826, 6.603], [5.503, 10.235, 5.193], [5.355, 5.413, 8.154], [2.893, 4.01, 3.152], [9.663, 9.809, 7.649], [6.264, 1.197, 2.794], [10.528, 3.136, 5.092], [6.188, 6.271, 2.777], [6.285, 9.675, 0.217], [10.406, 2.638, 2.362], [3.102, 0.1, 7.328], [3.344, 1.667, 5.137], [2.687, 7.081, 2.775], [1.336, 8.492, 8.194], [4.584, 9.299, 2.243], [6.496, 6.951, 10.309], [8.979, 8.994, 10.31], [0.677, 0.055, 5.212], [1.282, 7.992, 0.345], [8.529, 9.766, 5.239], [6.114, 2.105, 10.439], [2.281, 4.135, 0.156]], "Sn": [[2.73, 8.777, 1.606], [5.323, 0.557, 1.203], [9.575, 4.356, 1.696], [5.748, 7.847, 1.374], [2.859, 5.35, 1.65], [2.975, 7.85, 9.255]], "W": [[8.532, 8.68, 6.695], [3.213, 1.912, 7.087], [7.961, 2.512, 10.162]], "Zn": [[8.438, 7.152, 10.008], [6.098, 4.219, 2.404], [0.179, 7.112, 1.592], [0.216, 9.228, 9.649], [10.478, 9.437, 3.858], [3.686, 5.624, 7.246], [6.773, 9.222, 4.283], [1.152, 3.439, 3.573], [0.342, 0.929, 1.512], [9.745, 1.217, 5.085], [3.804, 4.09, 4.802], [8.483, 9.72, 1.475], [10.382, 1.148, 8.37], [5.777, 5.157, 10.025], [2.785, 7.061, 4.726], [4.43, 9.311, 6.427], [8.654, 3.788, 4.99], [8.206, 1.701, 2.739], [0.79, 6.697, 7.311], [1.103, 4.552, 9.367], [1.458, 9.549, 6.61], [2.596, 0.786, 9.96], [2.558, 0.103, 4.301], [8.182, 6.863, 2.825], [6.141, 3.738, 7.52], [10.378, 6.307, 4.53], [7.6, 10.108, 9.332], [3.972, 3.058, 0.05], [0.967, 3.985, 6.484], [8.579, 5.142, 7.869], [6.169, 7.354, 8.224]]}}, "run_times": ["melt and quench on the learned potential PET-MAD-S 1.6 (with VASP's single points, to correct its pressure), 6 runs (97 to 99 atoms): 2,778 to 5,418 s each on 16 vCPUs (AMD EPYC, Intel Xeon).", "r²SCAN+rVV10 relaxation in VASP, 6 runs (97 to 99 atoms): 776 to 10,729 s each on 16 vCPUs (AMD EPYC, Intel Xeon).", "r²SCAN response to a field in VASP, 3 runs (97 to 99 atoms): 2,009 to 4,604 s each on 16 vCPUs (AMD EPYC, Intel Xeon).", "r²SCAN+rVV10 force constants in VASP, 3 runs (97 to 99 atoms): 1,694 to 2,085 s each on 16 vCPUs (AMD EPYC).", "r²SCAN+rVV10 elastic constants in VASP, 5 runs (97 to 99 atoms): 2,530 to 4,589 s each on 16 vCPUs (AMD EPYC, Intel Xeon).", "HSE06 levels in VASP, 3 runs (97 to 99 atoms): 348 to 550 s each on 16 vCPUs (AMD EPYC, Intel Xeon).", "r²SCAN optical spectrum in VASP, 3 runs (97 to 99 atoms): 1,316 to 3,078 s each on 16 vCPUs (AMD EPYC, Intel Xeon)."]}